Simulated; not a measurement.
{"formula": "Ti2Rh5Ir", "space_group": "Amm2", "property": "relaxed structure and formation energy", "method": {"name": "r²SCAN", "program": "dft", "known_error": "On alloys and other crystals with few anions or none in our tests, it missed measured formation enthalpies by 0.05 eV per atom and volumes by 1.5% on average. Its competing phases and elements may have used any of our builds. Put on one zero, their energies agreed within 0.13 meV per atom in nine of ten, but about one magnetic run in fifty ended in another state."}, "notes": ["A learned potential took the relaxation's first steps, and DFT finished it. No distortion of lower symmetry was looked for, except any that an order of spins or orbitals brings, so the crystal may be unstable against one.", "The values with spin–orbit coupling rest on a further run, with no atom moved. All the others leave it out.", "The hull is built from a list of measured and predicted phases of these elements, in the same method. Most of those were relaxed by a learned potential and then loosely by DFT, which in a few left the potential's cell as it was.", "In our tests the cohesive energies of 22 transition metals missed by 0.4 eV per atom on average, and a compound carries its elements' errors in proportion.", "The states at the Fermi level are averaged over about 0.1 eV.", "A label such as Ti1 counts that element's sites, in the structure's order.", "The formation energy is relative to ω-Ti (lower in r²SCAN than its usual form), fcc Rh and fcc Ir."], "structure": {"cell": {"a": 4.346, "b": 5.455, "c": 9.48}, "sites": [["Ti", "2a", 0, 0, 0], ["Ti", "2b", 0.5, 0, 0.3348], ["Rh", "2a", 0, 0, 0.501], ["Rh", "4d", 0, 0.2494, 0.75], ["Rh", "4e", 0.5, 0.2486, 0.584], ["Ir", "2b", 0.5, 0, 0.8332]], "relaxed_in": "r²SCAN", "before_relaxation": {"source": "a calculated one from the Open Quantum Materials Database", "space_group": "Amm2", "cell": {"a": 4.36, "b": 5.477, "c": 9.51}, "sites": [["Ti", "2a", 0, 0, 0], ["Ti", "2b", 0.5, 0, 0.3338], ["Rh", "2a", 0, 0, 0.5001], ["Rh", "4d", 0, 0.2497, 0.7499], ["Rh", "4e", 0.5, 0.2494, 0.5834], ["Ir", "2b", 0.5, 0, 0.8332]]}}, "values": {"formation_energy_eV_per_atom": -0.665, "energy_above_hull_meV_per_atom": 27, "cohesive_energy_eV_per_atom": 6.13, "band_gap_eV": 0.0, "states_at_fermi_level_per_eV_per_atom": 0.73, "unenhanced_sommerfeld_coefficient_mJ_per_K2_per_mol_of_atoms": 1.72, "density_g_per_cm3": 11.86, "volume_Å3_per_atom": 14.05, "magnetic_order": "none", "formation_energy_with_spin_orbit_eV_per_atom": -0.663, "band_gap_with_spin_orbit_eV": 0.0, "states_at_fermi_level_with_spin_orbit_per_eV_per_atom": 0.74, "dimensions_of_bonding": 3, "is_polar": true, "nearest_neighbours_Å": {"Rh–Ir": 2.68, "Rh–Rh": 2.68, "Ti–Rh": 2.68, "Ti–Ir": 2.69}, "neighbours": {"Ti1": "2 Ir at 2.69 Å and 10 Rh (4 at 2.69, 4 at 2.73 and 2 at 2.74 Å) [anticuboctahedron]", "Ti2": "10 Rh at 2.68 to 2.74 Å and 2 Ir at 2.73 Å [anticuboctahedron]", "Rh1": "8 Rh (4 at 2.68, 2 at 2.72 and 2 at 2.74 Å) and 4 Ti (2 at 2.68 and 2 at 2.73 Å) [anticuboctahedron]", "Rh2": "2 Ir at 2.68 Å, 6 Rh at 2.68 to 2.74 Å and 4 Ti (2 at 2.69, 1 at 2.73 and 1 at 2.74 Å) [anticuboctahedron]", "Rh3": "6 Rh (4 at 2.68, 1 at 2.71 and 1 at 2.74 Å), 4 Ti (2 at 2.69, 1 at 2.72 and 1 at 2.74 Å) and 2 Ir at 2.72 and 2.75 Å [anticuboctahedron]", "Ir": "8 Rh (4 at 2.68, 2 at 2.72 and 2 at 2.75 Å) and 4 Ti (2 at 2.69 and 2 at 2.73 Å) [anticuboctahedron]"}, "shortest_distances_of_other_pairs_Å": {"Ti–Ti": 3.82}, "lowest_mixture_of_other_formulas": [{"formula": "TiRh3", "space_group": "Pm-3m", "share_of_atoms": 0.5, "formation_energy_eV_per_atom": -0.671, "structure_is_from": "the Materials Project"}, {"formula": "TiRh2Ir", "space_group": "P4/mmm", "share_of_atoms": 0.5, "formation_energy_eV_per_atom": -0.711, "structure_is_from": "Alexandria"}], "energy_above_that_mixture_meV_per_atom": 26}, "notes_on_the_results": {"notes": ["The crystal lies 27 meV per atom above another structure of this formula, one from Alexandria in space group Pbam. That structure has a formation energy of −0.692 eV per atom and 14.0 Å³ per atom, and is listed with 16 atoms in its primitive cell. On its own mesh of k-points, that structure's gap is zero in r²SCAN.", "No lower state came from starting with parallel or opposed spins."]}, "run_times": {"relaxation_and_ground_state": ["The learned potential PET-MAD, first guess at the structure, which DFT may not use (8 atoms): 10 s on 4 vCPUs (Intel Xeon).", "r²SCAN single point, 11 runs (8 atoms): from 7 s (300 k-points, light settings) to 56 s (300 k-points, spin-polarised, light settings) on 4 vCPUs, summing to 5.7 min.", "r²SCAN relaxation, 2 runs (8 atoms, 4 steps): 6 s (320 k-points) and 35 s (864 k-points) on 16 vCPUs.", "r²SCAN single point with band energies (8 atoms, 441 k-points, bands at 317 k-points): 17 s on 16 vCPUs (Intel Xeon).", "r²SCAN single point with density of states (8 atoms, 189 k-points, 1,512-point k-mesh for the density of states): 28 s on 4 vCPUs (Intel Xeon).", "r²SCAN+SOC single point with density of states (8 atoms, 189 k-points, 1,512-point k-mesh for the density of states): 95 s on 16 vCPUs (Intel Xeon).", "Together these used 66 vCPU-minutes."]}}